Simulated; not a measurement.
{"formula": "NaVTeO5", "space_group": "P2_1/c", "property": "refractive index and optical absorption", "method": {"name": "r²SCAN by independent particles, moved to HSE06's gap, without excitons, local fields, phonons or spin–orbit coupling", "program": "dft", "known_error": "In our tests on 54 crystals with direct gaps over 1.2 eV, it missed the refractive index measured below the gap by 3% on average, while Abbe numbers were about a quarter too high, and absorption near the edge was often only half the measured."}, "notes": ["If p, d or f levels of Te form a band edge, spin–orbit coupling mixes them, which can brighten a weak or forbidden transition, though not one that parity forbids, and can shrink the spread between polarisations.", "The onsets share the error of HSE06's gap. In our tests on 35 oxides of early transition metals to which it gave over 4 eV, HSE06's gap was always wider than the measured one, mostly an edge of absorption, by 1.0 eV on average.", "Coordinates of k are in the reciprocal axes of the conventional cell.", "The remaining notes are on the crystal's structure and ground state.", "In a chromate or an alkali metal's vanadate, the gap in r²SCAN can be too wide, as four were by 15 to 23% in our tests."], "values": {"refractive_index_at_long_wavelengths": 2.03, "electronic_permittivity": 4.11, "refractive_index_at_589_nm": 2.09, "refractive_index_at_589_nm_by_polarisation": {"along c": 2.06, "along b": 2.06, "perpendicular to the bc plane": 2.14}, "birefringence_at_long_wavelengths": 0.076, "birefringence_at_589_nm": 0.075, "abbe_number": 23, "onset_of_direct_absorption_at_1_per_μm_eV": 4.31, "onset_above_band_gap_eV": 0.0, "onset_of_direct_absorption_at_10_per_μm_eV": 4.38, "direct_absorption_at_589_nm_per_μm": 0, "efficiency_of_an_ideal_solar_cell_0.5_μm_thick_by_direct_absorption_percent": 0.0}, "structure": {"cell": {"a": 5.823, "b": 11.458, "c": 6.817, "beta": 103.19}, "sites": [["Na", "4e", 0.1758, 0.2143, 0.1804], ["V", "4e", 0.3289, 0.6228, 0.5878], ["Te", "4e", 0.2409, 0.5617, 0.0956], ["O", "4e", 0.124, 0.0913, 0.5198], ["O", "4e", 0.1405, 0.71, 0.6661], ["O", "4e", 0.1653, 0.5561, 0.3561], ["O", "4e", 0.4362, 0.5154, 0.7735], ["O", "4e", 0.4527, 0.2004, 0.9579]], "relaxed_in": "r²SCAN", "starting_structure": "a measured one from the Crystallography Open Database"}, "ground_state": {"method": "r²SCAN", "program": "dft", "energy_above_hull_meV_per_atom": 0, "magnetic_order": "none"}, "notes_on_the_results": {"notes": ["Every transition is moved up by 0.99 eV, which makes the least direct gap 4.31 eV, as in HSE06. That is also its band gap.", "The transition across r²SCAN's least direct gap, at a point near k = (0.02, 0.06, 0.43), is weak: its Kane energy 2|p|²/m is 0.63 eV, as a mean over polarisations. That is summed over the 2 transitions within about 0.03 eV of the lowest. The first transition at that point whose mean Kane energy is 1 eV or more lies 1.81 eV higher. But absorption is strong just above that gap, so the transition across the least direct gap doesn't describe the edge.", "Some polarisation reaches 1 per μm at 4.31 eV, and at 4.58 eV all of them do, a spread of 0.27 eV. The first polarisation lies at 36° from c and the last at 24° from a, 89° apart.", "Up to 11 eV, the mean ε₂, smoothed by 0.1 eV, has peaks of 6.4 at 7.0 eV and 6.2 at 9.0 eV."]}, "run_times": {"this_property": ["HSE06 single point with band energies (32 atoms, 12 k-points, bands at 8 k-points): 36 s on 16 vCPUs (AMD EPYC).", "r²SCAN single point with independent-particle optics (32 atoms, 40 k-points, 251 bands, k·p interpolation between the k-points): 57 s on 16 vCPUs (AMD EPYC).", "r²SCAN single point with independent-particle optics (32 atoms, 40 k-points, 1 k-point for the optics, 70 empty bands): 18 s on 16 vCPUs (AMD EPYC).", "Together these used 30 vCPU-minutes."]}}